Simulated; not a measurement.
{"series": "Core levels after adsorption of NH3 on bare HfO₂", "what_changes": "its form and face", "about": "These values are gathered from the members' own records, and the series may have further members that aren't given here. A pair of members is compared in the methods that have both. The methods disagree on it if two put it in opposite orders, each by more than any stated margin, and it's otherwise too close to tell if one is within that margin. Signs are counted likewise. A percentage is null where the mean size is within the margin. Agreement between methods doesn't show that they're right.", "quantities": [{"quantity": "N 1s binding energy from the clean face's vacuum level, in eV", "methods_and_checks": ["Plane-wave PAW DFT in VASP 6.6.1, as the difference of total energies with and without a core hole, corrected on a surface for the hole's periodic images. Each functional takes the same structure, which r²SCAN+rVV10 in our DFT code relaxed, mostly from a learned potential's proposal. Each element's binding energies are tied to one measured line, so the functionals' agreement on their size shows little, and it's their changes between members that test them. The runs have a frozen core, and on our test molecules r²SCAN's 2p shifts of Al, Si, P and S were on average 6 to 7% larger than all-electron PySCF's, by up to 0.6 eV, and some metals' were off by as large a share or more. A small shift whose initial- and final-state parts nearly cancel can be off by a larger one. A member with unlike atoms of an element gives the sort that its note names. Unless the quantity names an element, that atom can be of another element from one member to the next, as the one that binds comes first. Outside metals each face has its own zero, its vacuum level, so a change of binding energy between faces includes that of their potentials, and spectra wouldn't show it as it stands. Members can differ in their site and coverage, and their own records have the known errors."], "members": [{"member": "bare monoclinic HfO₂(-111)", "note": "1s of N in NH3, bonded to 3 H, and to Hf of the surface; its sort is unchecked against measurements", "r²SCAN": 405.69, "HSE06": 405.74, "PBEsol": 405.62}, {"member": "bare monoclinic HfO₂(001)", "note": "1s of N in NH3, bonded to 3 H, and to Hf of the surface; its sort is unchecked against measurements", "r²SCAN": 406.02, "HSE06": 406.07, "PBEsol": 405.93}], "agreement": {"margin": 0.1, "all methods": {"on_each_member's_sign": {"agree": 2, "disagree": 0}, "on_each_pair's_order": {"agree": 1, "disagree": 0}}, "HSE06 against r²SCAN": {"on_each_member's_sign": {"agree": 2, "disagree": 0}, "on_each_pair's_order": {"agree": 1, "disagree": 0}, "mean_difference": 0.05, "mean_absolute_difference_as_percent_of_the_mean_size": 0.0, "mean_absolute_difference_in_changes_between_members_as_percent_of_their_mean_size": 0.0}, "PBEsol against r²SCAN": {"on_each_member's_sign": {"agree": 2, "disagree": 0}, "on_each_pair's_order": {"agree": 1, "disagree": 0}, "mean_difference": -0.08, "mean_absolute_difference_as_percent_of_the_mean_size": 0.0, "mean_absolute_difference_in_changes_between_members_as_percent_of_their_mean_size": 6.1}}}, {"quantity": "shift from free NH3's N bonded to 3 H, in eV", "methods_and_checks": ["Plane-wave PAW DFT in VASP 6.6.1, as the difference of total energies with and without a core hole, corrected on a surface for the hole's periodic images. Each functional takes the same structure, which r²SCAN+rVV10 in our DFT code relaxed, mostly from a learned potential's proposal. Each element's binding energies are tied to one measured line, so the functionals' agreement on their size shows little, and it's their changes between members that test them. The runs have a frozen core, and on our test molecules r²SCAN's 2p shifts of Al, Si, P and S were on average 6 to 7% larger than all-electron PySCF's, by up to 0.6 eV, and some metals' were off by as large a share or more. A small shift whose initial- and final-state parts nearly cancel can be off by a larger one. A member with unlike atoms of an element gives the sort that its note names. Unless the quantity names an element, that atom can be of another element from one member to the next, as the one that binds comes first. Outside metals each face has its own zero, its vacuum level, so a change of binding energy between faces includes that of their potentials, and spectra wouldn't show it as it stands. Members can differ in their site and coverage, and their own records have the known errors."], "members": [{"member": "bare monoclinic HfO₂(-111)", "note": "1s of N in NH3, bonded to 3 H, and to Hf of the surface; counted from free NH3's N bonded to 3 H; its sort is unchecked against measurements", "r²SCAN": 0.17, "HSE06": 0.22, "PBEsol": 0.1}, {"member": "bare monoclinic HfO₂(001)", "note": "1s of N in NH3, bonded to 3 H, and to Hf of the surface; counted from free NH3's N bonded to 3 H; its sort is unchecked against measurements", "r²SCAN": 0.5, "HSE06": 0.55, "PBEsol": 0.41}], "agreement": {"margin": 0.1, "all methods": {"on_each_member's_sign": {"agree": 1, "disagree": 0, "too_close_to_tell": 1}, "on_each_pair's_order": {"agree": 1, "disagree": 0}}, "HSE06 against r²SCAN": {"on_each_member's_sign": {"agree": 2, "disagree": 0}, "on_each_pair's_order": {"agree": 1, "disagree": 0}, "mean_difference": 0.05, "mean_absolute_difference_as_percent_of_the_mean_size": 14.9, "mean_absolute_difference_in_changes_between_members_as_percent_of_their_mean_size": 0.0}, "PBEsol against r²SCAN": {"on_each_member's_sign": {"agree": 1, "disagree": 0, "too_close_to_tell": 1}, "on_each_pair's_order": {"agree": 1, "disagree": 0}, "mean_difference": -0.08, "mean_absolute_difference_as_percent_of_the_mean_size": 23.9, "mean_absolute_difference_in_changes_between_members_as_percent_of_their_mean_size": 6.1}}}, {"quantity": "shift from the substrate's own line, of a surface atom that the species has changed, in eV", "methods_and_checks": ["Plane-wave PAW DFT in VASP 6.6.1, as the difference of total energies with and without a core hole, corrected on a surface for the hole's periodic images. Each functional takes the same structure, which r²SCAN+rVV10 in our DFT code relaxed, mostly from a learned potential's proposal. Each element's binding energies are tied to one measured line, so the functionals' agreement on their size shows little, and it's their changes between members that test them. The runs have a frozen core, and on our test molecules r²SCAN's 2p shifts of Al, Si, P and S were on average 6 to 7% larger than all-electron PySCF's, by up to 0.6 eV, and some metals' were off by as large a share or more. A small shift whose initial- and final-state parts nearly cancel can be off by a larger one. A member with unlike atoms of an element gives the sort that its note names. Unless the quantity names an element, that atom can be of another element from one member to the next, as the one that binds comes first. Outside metals each face has its own zero, its vacuum level, so a change of binding energy between faces includes that of their potentials, and spectra wouldn't show it as it stands. Members can differ in their site and coverage, and their own records have the known errors."], "members": [{"member": "bare monoclinic HfO₂(-111)", "note": "4f7/2 of surface Hf bonded to 6 O, and to N of the species; its sort is unchecked against measurements", "r²SCAN": 0.24, "HSE06": 0.26, "PBEsol": 0.23}, {"member": "bare monoclinic HfO₂(001)", "note": "4f7/2 of surface Hf bonded to 5 O, and to N of the species; its sort is unchecked against measurements", "r²SCAN": 0.02, "HSE06": 0.02, "PBEsol": 0.03}], "agreement": {"margin": 0.1, "all methods": {"on_each_member's_sign": {"agree": 1, "disagree": 0, "too_close_to_tell": 1}, "on_each_pair's_order": {"agree": 1, "disagree": 0}}, "HSE06 against r²SCAN": {"on_each_member's_sign": {"agree": 1, "disagree": 0, "too_close_to_tell": 1}, "on_each_pair's_order": {"agree": 1, "disagree": 0}, "mean_difference": 0.01, "mean_absolute_difference_as_percent_of_the_mean_size": 7.7, "mean_absolute_difference_in_changes_between_members_as_percent_of_their_mean_size": 9.1}, "PBEsol against r²SCAN": {"on_each_member's_sign": {"agree": 1, "disagree": 0, "too_close_to_tell": 1}, "on_each_pair's_order": {"agree": 1, "disagree": 0}, "mean_difference": 0.0, "mean_absolute_difference_as_percent_of_the_mean_size": 7.7, "mean_absolute_difference_in_changes_between_members_as_percent_of_their_mean_size": 9.1}}}]}